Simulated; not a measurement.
{"formula": "La3Fe8B6", "space_group": "Fmmm", "property": "relaxed structure and formation energy", "method": {"name": "r²SCAN", "program": "dft", "known_error": "On magnetic metals in our tests, it missed measured formation enthalpies by 0.08 eV per atom and volumes by 2% on average. Its competing phases and elements may have used any of our builds. Put on one zero, their energies agreed within 0.13 meV per atom in nine of ten, but about one magnetic run in fifty ended in another state."}, "notes": ["A learned potential took the relaxation's first steps, and DFT finished it. No distortion of lower symmetry was looked for, except any that an order of spins or orbitals brings, so the crystal may be unstable against one.", "The hull is built from a list of measured and predicted phases of these elements, in the same method. Most of those were relaxed by a learned potential and then loosely by DFT, which in a few left the potential's cell as it was.", "In our tests the cohesive energies of 22 transition metals missed by 0.4 eV per atom on average, and a compound carries its elements' errors in proportion.", "The states at the Fermi level are averaged over about 0.1 eV.", "A label such as La1 counts that element's sites, in the structure's order.", "Our list of phases has no other structure of this formula, so none was compared.", "r²SCAN puts the magnetic metals Cr, Fe and Co too low in energy beside many of their compounds, so one that has been made can seem unstable, most of all where that element is among its competing phases. In our tests, the formation energies of CoSb, Co₂P, Zr₂Co, HfCo₂, FeGe, FeSi and Cr₃Si lay about 0.1 to 0.2 eV per atom above measured ones, but those of Pt's alloys with Cr or Fe (CrPt₃, FePt, FePt₃ and Fe₃Pt) lay about as far below.", "r²SCAN can give a metal moments that are too large, or that the real one lacks, and can choose the wrong order."], "values": {"formation_energy_eV_per_atom": -0.154, "energy_above_hull_meV_per_atom": 121, "cohesive_energy_eV_per_atom": 5.23, "band_gap_eV": 0.0, "states_at_fermi_level_per_eV_per_atom": 0.3, "unenhanced_sommerfeld_coefficient_mJ_per_K2_per_mol_of_atoms": 0.71, "density_g_per_cm3": 7.1, "volume_Å3_per_atom": 12.78, "magnetic_order": "antiferromagnetic", "kind_of_order_is_decided_in_this_method": true, "net_moment_μB_per_formula_unit": 0.0, "dimensions_of_bonding": 3, "is_polar": false, "nearest_neighbours_Å": {"Fe–B": 2.04, "La–B": 2.88, "La–Fe": 2.96}, "neighbours": {"La1": "12 Fe (4 at 3.02 and 8 at 3.12 Å), 6 B (4 at 3.10 and 2 at 3.24 Å) and 2 La at 3.15 Å", "La2": "8 B (2 at 2.88, 4 at 3.12 and 2 at 3.23 Å), 10 Fe (4 at 2.96, 2 at 3.16 and 4 at 3.24 Å) and 3 La (1 at 3.15 and 2 at 3.42 Å)", "Fe1": "4 B at 2.04 Å, 4 Fe (2 at 2.66 and 2 at 2.77 Å) and 4 La at 2.96 Å", "Fe2": "4 B (2 at 2.15 and 2 at 2.18 Å), 5 Fe (4 at 2.76 and 1 at 2.89 Å) and 4 La (2 at 3.02 and 2 at 3.16 Å)", "Fe3": "4 B at 2.13 Å, 6 Fe at 2.66 to 2.91 Å and 4 La (2 at 3.12 and 2 at 3.24 Å)", "B1": "6 Fe (4 at 2.13 and 2 at 2.15 Å) and 3 La (2 at 3.10 and 1 at 3.24 Å)", "B2": "5 Fe (2 at 2.04, 2 at 2.13 and 1 at 2.18 Å) and 4 La (1 at 2.88, 2 at 3.12 and 1 at 3.23 Å)"}, "lowest_mixture_of_other_formulas": [{"formula": "Fe", "share_of_atoms": 0.471}, {"formula": "LaB4", "space_group": "P4/mbm", "share_of_atoms": 0.441, "formation_energy_eV_per_atom": -0.623, "structure_is_from": "the Materials Project"}, {"formula": "La", "share_of_atoms": 0.088}], "energy_above_that_mixture_meV_per_atom": 121}, "structure": {"cell": {"a": 5.316, "b": 9.671, "c": 16.902}, "sites": [["La", "4a", 0, 0, 0], ["La", "8i", 0, 0, 0.1866], ["Fe", "8f", 0.25, 0.25, 0.25], ["Fe", "8i", 0, 0, 0.4146], ["Fe", "16j", 0.25, 0.25, 0.086], ["B", "8h", 0, 0.335, 0], ["B", "16m", 0, 0.1666, 0.3279]], "relaxed_in": "r²SCAN", "before_relaxation": {"source": "a guess, made by putting other elements into another crystal's structure, and relaxing or resizing it with learned potentials", "space_group": "Fmmm", "cell": {"a": 5.292, "b": 9.395, "c": 17.275}, "sites": [["La", "4a", 0, 0, 0], ["La", "8i", 0, 0, 0.1872], ["Fe", "8f", 0.25, 0.25, 0.25], ["Fe", "8i", 0, 0, 0.4156], ["Fe", "16j", 0.25, 0.25, 0.0873], ["B", "8h", 0, 0.3312, 0], ["B", "16m", 0, 0.1706, 0.328]]}}, "notes_on_the_results": {"notes": ["The formation energy is relative to double hcp La, ferromagnetic bcc Fe and α-rhombohedral B.", "The relaxed crystal is itself among the listed phases, one built by analogy with a form of La₃Ru₈B₆.", "It has no gap, as the valence and conduction bands overlap, by at least 0.62 eV."]}, "run_times": {"relaxation_and_ground_state": ["The learned potential PET-OMat, first guess at the structure, which DFT may not use (17 atoms): 13 s on 4 vCPUs (AMD EPYC).", "r²SCAN single point (17 atoms, 48 k-points, spin-polarised): 4.3 min on 4 vCPUs (Intel Xeon).", "r²SCAN single point, 4 runs (17 atoms, 240 k-points, spin-polarised, light settings): 2.8 to 6.2 min each on 16 vCPUs (Intel Xeon), summing to 19 min.", "r²SCAN relaxation, 6 runs (spin-polarised): from 29 s (34 atoms, 96 k-points, 6 steps) to 81 s (17 atoms, 192 k-points, 7 steps) on 16 vCPUs, summing to 5.6 min.", "r²SCAN single point (17 atoms, 240 k-points, light settings): 36 s on 4 vCPUs (Intel Xeon).", "r²SCAN single point, 63 runs (spin-polarised): from 8 s (17 atoms, 192 k-points, light settings) to 2.2 min (17 atoms, 240 k-points, light settings) on 16 vCPUs, summing to 42 min.", "r²SCAN relaxation, with its SCF unconverged (17 atoms, 192 k-points, spin-polarised, 1 step): 5.2 min on 16 vCPUs (Intel Xeon).", "r²SCAN relaxation (17 atoms, 192 k-points, spin-polarised, 13 steps): 18 min on 16 vCPUs (AMD EPYC).", "r²SCAN single point with band energies, 2 runs (34 atoms, 240 k-points, spin-polarised): 86 s (bands at 20 k-points) and 2.5 min (bands at 138 k-points) on 16 vCPUs (Intel Xeon).", "Together these used 26 vCPU-hours."]}}